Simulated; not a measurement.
{"formula": "Ag2W2O7", "space_group": "P-1", "property": "relaxed structure and formation energy", "method": {"name": "r²SCAN", "program": "our DFT code", "known_error": "On oxides and halides in our tests, it missed measured formation enthalpies by 0.07 eV per atom and volumes by 1% on average. Its competing phases and elements may have used any of our builds. Put on one zero, their energies agreed within 0.13 meV per atom in nine of ten, but about one magnetic run in fifty ended in another state."}, "notes": ["The values with spin–orbit coupling rest on a further run, with no atom moved. All the others leave it out. In our tests on six compounds, our DFT code and VASP differed by 0.01 eV per atom on average in the coupling's effect on the formation energy.", "The hull is built from a list of measured and predicted phases of these elements, in the same method. Most of those were relaxed by a learned potential and then loosely by DFT, which in a few left the potential's cell as it was.", "In our tests the cohesive energies of 22 transition metals missed by 0.4 eV per atom on average, and a compound carries its elements' errors in proportion.", "A label such as Ag1 counts that element's sites, in the structure's order.", "The formation energy is relative to fcc Ag, bcc W and O₂ molecules.", "Our list of phases has no other structure of this formula, so none was compared.", "r²SCAN puts Cu's and Ag's filled d levels too high, so such a compound's gap is typically 0.8 to 1.5 eV too narrow, and can close."], "caution": "Some of these results are doubtful; see the notes after them.", "values": {"formation_energy_eV_per_atom": -1.746, "energy_above_hull_meV_per_atom": 0, "cohesive_energy_eV_per_atom": 5.52, "band_gap_eV": 1.81, "gap_is_direct": false, "least_direct_gap_eV": 1.88, "density_g_per_cm3": 7.68, "volume_Å3_per_atom": 13.66, "magnetic_order": "none", "formation_energy_with_spin_orbit_eV_per_atom": -1.734, "band_gap_with_spin_orbit_eV": 1.78, "least_direct_gap_with_spin_orbit_eV": 1.84, "dimensions_of_bonding": 3, "is_polar": false, "nearest_neighbours_Å": {"W–O": 1.71, "Ag–O": 2.2}, "neighbours": {"Ag1": "5 O (3 at 2.20 to 2.37 and 2 at 2.79 to 2.84 Å) and 2 Ag at 2.93 and 3.06 Å [1 more O at 3.13 Å]", "Ag2": "5 O (4 at 2.27 to 2.56 and 1 at 2.96 Å) and 3 Ag (1 at 2.93, 1 at 3.06 and 1 at 3.09 Å) [1 more O at 3.23 Å]", "W1": "6 O at 1.74 to 2.28 Å [WO₆ octahedron, uneven bonds, angles 72 to 104°]", "W2": "6 O (5 at 1.71 to 2.04 and 1 at 2.35 Å) [WO₆ octahedron, uneven bonds, angles 75 to 103°]", "O1": "2 W at 1.93 and 2.04 Å (106° apart) and 1 Ag at 2.27 Å", "O2": "3 W (1 at 1.98, 1 at 2.16 and 1 at 2.35 Å) and 1 Ag at 2.25 Å", "O3": "1 W at 1.74 Å and 2 Ag at 2.38 and 2.79 Å", "O4": "1 W at 1.71 Å and 1 Ag at 2.37 Å (W–O–Ag 147°)", "O5": "2 W at 1.83 and 2.28 Å and 2 Ag at 2.31 and 2.84 Å", "O6": "1 W at 1.77 Å and 3 Ag (1 at 2.20, 1 at 2.56 and 1 at 2.96 Å)", "O7": "2 W at 1.87 and 1.92 Å (162° apart)"}, "shortest_distances_of_other_pairs_Å": {"W–W": 3.16, "Ag–W": 3.61}, "lowest_mixture_of_other_formulas": [{"formula": "Ag2WO4", "space_group": "Pnnm", "share_of_atoms": 0.636, "formation_energy_eV_per_atom": -1.41, "structure_is_from": "the Materials Project"}, {"formula": "WO3", "space_group": "Pbcn", "share_of_atoms": 0.364, "formation_energy_eV_per_atom": -2.313, "structure_is_from": "the Materials Project"}], "energy_above_that_mixture_meV_per_atom": -7}, "measured": ["Measured at an unlisted temperature: a = 6.033 Å, b = 7.051 Å, c = 7.735 Å, α = 73.80°, β = 87.80° and γ = 75.30° (Journal of the Chemical Society. Dalton Transactions, Inorganic Chemistry, page 1316, 1976; COD 4027815). The relaxed volume is 1.6% smaller. In the measured cell, the relaxed fractional coordinates put the farthest atom 0.43 Å from its measured place.", "Measured: volume 13.88 Å³/atom (diffraction)."], "structure": {"cell": {"a": 6.014, "b": 7.084, "c": 7.605, "alpha": 72.55, "beta": 85.53, "gamma": 76.52}, "sites": [["Ag", "2i", 0.2212, 0.2132, 0.2452], ["Ag", "2i", 0.2237, 0.835, 0.539], ["W", "2i", 0.2321, 0.2465, 0.7239], ["W", "2i", 0.2254, 0.7906, 0.046], ["O", "2i", 0.0733, 0.7865, 0.2954], ["O", "2i", 0.1075, 0.1426, 1.0018], ["O", "2i", 0.1654, 0.5052, 0.6983], ["O", "2i", 0.2771, 0.5361, 0.0686], ["O", "2i", 0.2987, 0.9016, 0.8046], ["O", "2i", 0.3424, 0.2271, 0.5051], ["O", "2i", 0.482, 0.816, 0.1536]], "relaxed_in": "r²SCAN", "before_relaxation": {"source": "a measured one from the Crystallography Open Database", "space_group": "P-1", "cell": {"a": 6.033, "b": 7.051, "c": 7.735, "alpha": 73.8, "beta": 87.8, "gamma": 75.3}, "sites": [["Ag", "2i", 0.2097, 0.222, 0.2333], ["Ag", "2i", 0.2846, 0.7857, 0.556], ["W", "2i", 0.2139, 0.2294, 0.7226], ["W", "2i", 0.2358, 0.7948, 0.0555], ["O", "2i", 0.0838, 0.806, 0.2954], ["O", "2i", 0.1036, 0.1438, 0.9949], ["O", "2i", 0.1537, 0.4902, 0.6927], ["O", "2i", 0.2932, 0.5386, 0.0878], ["O", "2i", 0.2936, 0.8861, 0.8133], ["O", "2i", 0.3112, 0.1959, 0.511], ["O", "2i", 0.4907, 0.8313, 0.1627]]}}, "notes_on_the_results": {"notes": ["DFT reaches this structure both by itself and after a learned potential has taken the relaxation's first steps. No distortion of lower symmetry was looked for, except any that an order of spins or orbitals brings, so the crystal may be unstable against one.", "The crystal's relaxation moved far from the starting structure.", "Through its 5 O, Ag1 shares an edge with 1 Ag, and corners with 2 Ag (Ag–O–Ag 67 to 72°) and 8 W. Through its 5 O, Ag2 shares edges with 2 Ag and 1 W, and corners with 2 Ag (Ag–O–Ag 67 to 72°) and 5 W. Through its 6 O, W1 shares edges with 1 Ag and 2 W, and corners with 7 Ag and 1 W (W–O–W 162°). Through its 6 O, W2 shares edges with 3 W, and corners with 6 Ag and 1 W (W–O–W 162°).", "No moments survive from a start with parallel spins.", "The band gap is indirect, from a point near k = (−0.4, 0.07, 0.11) to Γ. The least direct gap lies at Γ. Here k is in the reciprocal axes of the conventional cell."]}, "run_times": {"relaxation_and_ground_state": ["The learned potential PET-MAD, first guess at the structure, which DFT may not use (22 atoms): 13 s on 4 vCPUs (AMD EPYC).", "Our DFT code, r²SCAN single point, 4 runs (22 atoms): from 7 s (24 k-points) to 37 s (36 k-points, spin-polarised) on 4 vCPUs, summing to 94 s.", "Our DFT code, r²SCAN relaxation, 2 runs (22 atoms, 7 steps): 25 s (24 k-points) and 29 s (36 k-points) on 4 vCPUs.", "Our DFT code, r²SCAN single point with band energies (22 atoms, 36 k-points, bands at 150 k-points): 27 s on 16 vCPUs (AMD EPYC).", "Our DFT code, r²SCAN single point with band energies, 2 runs (22 atoms, 36 k-points): 19 s (bands at 22 k-points) and 25 s (bands at 15 k-points) on 4 vCPUs (Intel Xeon).", "Our DFT code, r²SCAN+SOC single point with band energies (22 atoms, 24 k-points, bands at 15 k-points): 51 s on 4 vCPUs (Intel Xeon Platinum 8488C).", "Together these used 24 vCPU-minutes."]}}